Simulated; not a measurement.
{"formula": "Ti5Pd6Sn", "space_group": "Immm", "property": "relaxed structure and formation energy", "method": {"name": "r²SCAN", "program": "dft", "known_error": "On alloys and other crystals with few anions or none in our tests, it missed measured formation enthalpies by 0.05 eV per atom and volumes by 1.5% on average. Its competing phases and elements may have used any of our builds. Put on one zero, their energies agreed within 0.13 meV per atom in nine of ten, but about one magnetic run in fifty ended in another state."}, "notes": ["A learned potential took the relaxation's first steps, and DFT finished it. No distortion of lower symmetry was looked for, except any that an order of spins or orbitals brings, so the crystal may be unstable against one.", "The values with spin–orbit coupling rest on a further run, with no atom moved and the spins started along c. All the others leave it out.", "The hull is built from a list of measured and predicted phases of these elements, in the same method. Most of those were relaxed by a learned potential and then loosely by DFT, which in a few left the potential's cell as it was.", "In our tests the cohesive energies of 22 transition metals missed by 0.4 eV per atom on average, and a compound carries its elements' errors in proportion.", "The states at the Fermi level are averaged over about 0.1 eV.", "A label such as Ti1 counts that element's sites, in the structure's order.", "The formation energy is relative to ω-Ti (lower in r²SCAN than its usual form), fcc Pd (ferromagnetic in r²SCAN, unlike the real metal; the moments lower that metal by about 10 meV per Pd atom) and grey Sn.", "Our list of phases has no other structure of this formula, so none was compared.", "r²SCAN puts grey tin, the reference for Sn, about 0.1 eV per atom too far below white tin, the metal (against the real difference in Mehl et al., arXiv:2010.07168). So a metal's formation energy can be about 0.1 eV too high for each Sn atom, as our fit to measured intermetallics also finds, with a wide scatter. That changes its energy above the hull only where elemental Sn is a competing phase.", "r²SCAN can give a metal moments that are too large, or that the real one lacks, and can choose the wrong order."], "caution": "Some of these results are doubtful; see the notes after them.", "structure": {"cell": {"a": 4.059, "b": 7.695, "c": 12.175}, "sites": [["Ti", "2a", 0, 0, 0], ["Ti", "4i", 0, 0, 0.3242], ["Ti", "4j", 0.5, 0, 0.1629], ["Pd", "4h", 0, 0.2533, 0.5], ["Pd", "8l", 0, 0.2496, 0.1694], ["Sn", "2d", 0.5, 0, 0.5]], "relaxed_in": "r²SCAN", "before_relaxation": {"source": "a calculated one from the Alexandria database", "space_group": "Immm", "cell": {"a": 4.064, "b": 7.727, "c": 12.284}, "sites": [["Ti", "2a", 0, 0, 0], ["Ti", "4i", 0, 0, 0.3227], ["Ti", "4j", 0.5, 0, 0.1609], ["Pd", "4h", 0, 0.2538, 0.5], ["Pd", "8l", 0, 0.2503, 0.1698], ["Sn", "2d", 0.5, 0, 0.5]]}}, "values": {"formation_energy_eV_per_atom": -0.555, "energy_above_hull_meV_per_atom": 45, "cohesive_energy_eV_per_atom": 4.83, "band_gap_eV": 0.0, "states_at_fermi_level_per_eV_per_atom": 0.72, "unenhanced_sommerfeld_coefficient_mJ_per_K2_per_mol_of_atoms": 1.7, "density_g_per_cm3": 8.7, "volume_Å3_per_atom": 15.85, "magnetic_order": "ferromagnetic", "kind_of_order_is_decided_in_this_method": false, "net_moment_μB_per_formula_unit": 5.02, "formation_energy_with_spin_orbit_eV_per_atom": -0.553, "band_gap_with_spin_orbit_eV": 0.0, "states_at_fermi_level_with_spin_orbit_per_eV_per_atom": 0.72, "dimensions_of_bonding": 3, "is_polar": false, "nearest_neighbours_Å": {"Ti–Pd": 2.69, "Pd–Sn": 2.81}, "neighbours": {"Ti1": "8 Pd (4 at 2.78 and 4 at 2.82 Å) and 4 Ti at 2.84 Å [cuboctahedron]", "Ti2": "8 Pd (2 at 2.69, 4 at 2.80 and 2 at 2.90 Å), 2 Ti at 2.82 Å and 2 Sn at 2.95 Å [cuboctahedron]", "Ti3": "8 Pd (2 at 2.75, 4 at 2.80 and 2 at 2.81 Å) and 4 Ti (2 at 2.82 and 2 at 2.84 Å) [cuboctahedron]", "Pd1": "6 Ti (2 at 2.75, 2 at 2.78 and 2 at 2.90 Å), 2 Sn at 2.81 Å and 4 Pd at 2.89 Å [cuboctahedron]", "Pd2": "7 Ti at 2.69 to 2.82 Å, 1 Sn at 2.82 Å and 4 Pd (2 at 2.82 and 2 at 2.89 Å) [cuboctahedron]", "Sn": "8 Pd (4 at 2.81 and 4 at 2.82 Å) and 4 Ti at 2.95 Å [cuboctahedron]"}, "lowest_mixture_of_other_formulas": [{"formula": "Ti2Pd3", "space_group": "Cmcm", "share_of_atoms": 0.625, "formation_energy_eV_per_atom": -0.616, "structure_is_from": "the Materials Project"}, {"formula": "TiPdSn", "space_group": "F-43m", "share_of_atoms": 0.25, "formation_energy_eV_per_atom": -0.635, "structure_is_from": "the Materials Project"}, {"formula": "Ti2Pd", "space_group": "I4/mmm", "share_of_atoms": 0.125, "formation_energy_eV_per_atom": -0.453, "structure_is_from": "the Materials Project"}], "energy_above_that_mixture_meV_per_atom": 45}, "notes_on_the_results": {"notes": ["The magnetic order is undecided, since the lowest states are too close to rank with confidence."]}, "run_times": {"relaxation_and_ground_state": ["The learned potential PET-MAD, first guess at the structure, which DFT may not use (12 atoms): 10 s on 4 vCPUs (AMD EPYC).", "r²SCAN single point, 2 runs (12 atoms): 12 s (48 k-points, spin-polarised) and 12 s (288 k-points, light settings) on 4 vCPUs (AMD EPYC).", "r²SCAN single point, 35 runs (spin-polarised): from 10 s (12 atoms, 288 k-points, light settings) to 3.2 min (24 atoms, 150 k-points, light settings) on 16 vCPUs (AMD EPYC), summing to 28 min.", "r²SCAN relaxation, 3 runs (spin-polarised): from 16 s (12 atoms, 189 k-points, 5 steps) to 3.3 min (48 atoms, 60 k-points, 5 steps) on 16 vCPUs (AMD EPYC), summing to 4.1 min.", "r²SCAN single point with band energies (12 atoms, 576 k-points, bands at 193 k-points, spin-polarised): 48 s on 16 vCPUs (AMD EPYC).", "r²SCAN single point with density of states (12 atoms, 128 k-points, 1,024-point k-mesh for the density of states, spin-polarised): 21 s on 16 vCPUs (AMD EPYC).", "r²SCAN+SOC single point with density of states (12 atoms, 128 k-points, 1,024-point k-mesh for the density of states): 67 s on 16 vCPUs (AMD EPYC).", "Together these used 9.1 vCPU-hours."]}}